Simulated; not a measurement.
{"formula": "Sr2LaIrO6", "space_group": "C2/m", "property": "refractive index and optical absorption", "method": {"name": "r²SCAN by independent particles, moved to HSE06's gap, without excitons, local fields, phonons or spin–orbit coupling", "program": "dft", "known_error": "We have no test on magnets, and in our tests on 54 other crystals with direct gaps over 1.2 eV, it missed the refractive index measured below the gap by 3% on average."}, "notes": ["Spin–orbit coupling, which is left out, may change the gap and this spectrum.", "The onsets share the error of HSE06's gap. In our one test on a magnet of a 4d or 5d metal HSE06's gap was about 2 eV wider than the measured one, and in 44 magnetic insulators of 3d metals it missed by 0.7 eV on average.", "The remaining notes are on the crystal's structure and ground state.", "The ground state's two gaps alone don't show whether spin–orbit coupling has inverted the bands.", "The magnetic orders were compared without spin–orbit coupling, which is strong on Ir, and can change which is lowest.", "r²SCAN can choose the wrong magnetic order, or give one to a crystal that really has none."], "caution": "Some of these results are doubtful; see the notes after them.", "values": {"refractive_index_at_long_wavelengths": 2.27, "electronic_permittivity": 5.17, "refractive_index_at_589_nm": 2.52, "refractive_index_at_589_nm_by_polarisation": {"at 19° from c": 2.4, "along b": 2.46, "at 53° from a": 2.69}, "birefringence_at_long_wavelengths": 0.153, "birefringence_at_589_nm": 0.291, "abbe_number": null, "onset_of_direct_absorption_at_1_per_μm_eV": 1.61, "onset_above_band_gap_eV": 0.17, "onset_of_direct_absorption_at_10_per_μm_eV": 2.44, "direct_absorption_at_589_nm_per_μm": 3.1, "efficiency_of_an_ideal_solar_cell_0.5_μm_thick_by_direct_absorption_percent": 23.5}, "structure": {"cell": {"a": 10.065, "b": 5.94, "c": 6.009, "beta": 124.29}, "sites": [["Sr", "4i", 0.2428, 0, 0.7204], ["La", "2a", 0, 0, 0], ["Ir", "2d", 0, 0.5, 0.5], ["O", "4i", 0.2826, 0, 0.1847], ["O", "8j", 0.0573, 0.265, 0.3303]], "relaxed_in": "r²SCAN", "starting_structure": "a guess, made by putting other elements into a structure that a learned potential had relaxed, and scaling its cell"}, "ground_state": {"method": "r²SCAN", "program": "dft", "energy_above_hull_meV_per_atom": 41, "magnetic_order": "antiferromagnetic"}, "notes_on_the_results": {"notes": ["Every transition is moved up by 1.22 eV, which makes the least direct gap 1.44 eV, as in HSE06. That is also its band gap.", "The transition across r²SCAN's least direct gap is forbidden or nearly so: its Kane energy 2|p|²/m is under 0.01 eV. No transition at that point up to 3.0 eV higher has a mean Kane energy of 1 eV.", "Some polarisation reaches 1 per μm at 1.59 eV, and at 2.01 eV all of them do, a spread of 0.43 eV. The first polarisation lies at 21° from c and the last perpendicular to the ab plane, 55° apart.", "Up to 8 eV, the mean ε₂, smoothed by 0.1 eV, has peaks of 5.8 at 2.6 eV, 4.8 at 4.0 eV and 5.1 at 7.0 eV.", "Light of 589 nm lies above the direct gap, so the index there is the real part of a complex one, which we haven't tested and which can change fast with the wavelength. The mean index rises by 0.7797 from 656 to 486 nm, for an Abbe number of 1.9, which doesn't count, since the crystal absorbs at or near those wavelengths.", "Sunlight (AM1.5G) offers 31.2 mA/cm² above the band gap of 1.44 eV, of which a film 500 nm thick on a mirror, with no reflection at its front, absorbs 22.5. With only the radiative loss of a perfect absorber with that gap, a film's efficiency would be 23.5%. That is as uncertain as the absorption near the edge.", "The shift exceeds the gap that it corrects, so the strength of the absorption near the edge is uncertain. Where that absorption is strong, the index is uncertain too, even at long wavelengths. In a magnet one shift for all transitions is crude, and those within an ion's own shell, which colour many such crystals, are missing. If p, d or f levels of Ir form a band edge, spin–orbit coupling mixes them, which can brighten a weak or forbidden transition, though not one that parity forbids, and can shrink the spread between polarisations. r²SCAN misplaces the f levels of La, so the transitions from or to them are unreliable.", "HSE06 can hold up moments and open a false gap in a compound of a 4d or 5d metal that is really a metal, as many ruthenates and molybdates are.", "The remaining notes are on the crystal's structure and ground state.", "Another structure of this formula, one built by analogy with a form of Sr₂CeIrO₆, in space group P2_1/c, lies 7 meV per atom below the crystal.", "Without a U, the gap in r²SCAN of a compound with moments on an open d shell can be several times too narrow.", "By the formula's charges, its Ir has four 5d electrons, and in an octahedron spin–orbit coupling usually leaves such an ion with no moment (J = 0). So the real crystal may well have no moments on Ir, and no order of them. In our tests K₂OsBr₆ and Ba₂YIrO₆ kept their moments even with the coupling, though both are really non-magnetic (Warzanowski et al., doi:10.1103/PhysRevB.108.125120, 2023; and Hammerath et al., arXiv:1707.06027, 2017)."]}, "run_times": {"this_property": ["HSE06 single point with band energies (20 atoms, 24 k-points, bands at 4 k-points, spin-polarised): 43 s on 16 vCPUs (AMD EPYC).", "r²SCAN single point with independent-particle optics (20 atoms, 140 k-points, 70-point k-mesh for the optics, 201 bands, k·p interpolation between the k-points, spin-polarised): 69 s on 16 vCPUs (AMD EPYC).", "r²SCAN single point with independent-particle optics (20 atoms, 140 k-points, 1 k-point for the optics, 78 empty bands, spin-polarised): 41 s on 16 vCPUs (AMD EPYC).", "Together these used 41 vCPU-minutes."]}}